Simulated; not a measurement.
{"formula": "Ba3Zr2O6", "space_group": "I4/mmm", "property": "plasma frequency and Fermi velocity", "method": {"name": "r²SCAN", "program": "The DFT code and BoltzTraP2 26.3.1", "known_error": "In our tests on 28 metals, its plasma frequencies missed the measured ones by 13% in the median and were mostly too high, most of all in the magnets Fe and FeSn, at 1.7 and 2.6 times the measured."}, "notes": ["BoltzTraP2 interpolated the bands from 1872 irreducible k-points. The sums over the Fermi surface are at 300 K, without spin–orbit coupling. The plasma frequency is Drude's, unscreened. All electrons are taken to have one mean free path λ, which isn't calculated. Correlations that make electrons heavier are left out."], "caution": "Some of these results are doubtful; see the notes after them.", "values": {"plasma_frequency_eV": 1.45, "rms_fermi_velocity_1e5_m_per_s": 3.67, "resistivity_times_mean_free_path_1e-16_ohm_m2": 89.2, "lowest_plasma_frequency_eV": 0.07, "highest_plasma_frequency_eV": 1.77, "resistivity_times_mean_free_path_along_best_axis_1e-16_ohm_m2": 59.5, "resistivity_times_mean_free_path_along_worst_axis_1e-16_ohm_m2": null}, "structure": {"cell": {"a": 4.203, "c": 21.798}, "sites": [["Ba", "2a", 0, 0, 0], ["Ba", "4e", 0, 0, 0.185], ["Zr", "4e", 0, 0, 0.402], ["O", "4e", 0, 0, 0.3066], ["O", "8g", 0, 0.5, 0.0953]], "relaxed_in": "r²SCAN", "starting_structure": "a calculated one from the Alexandria database"}, "ground_state": {"method": "r²SCAN", "program": "dft", "energy_above_hull_meV_per_atom": 102, "magnetic_order": "none"}, "notes_on_the_results": {"notes": ["The plasma frequency is 1.77 eV in the ab plane and 0.07 along c, with a root mean square of 1.45. On their own k-mesh, these sums have 0.10 states per eV and atom at the Fermi level.", "The resistivity times λ is 59.5 × 10⁻¹⁶ Ω m² in the ab plane and 25000 along c, with a harmonic mean of 89.2. A product of over 999 isn't given as a value, since it is only rough, and the k-mesh's noise can make it far too low.", "A plasma frequency under 0.2 eV may be mostly the k-mesh's noise.", "In this method it has few carriers, whose number rests on a slight overlap of the bands, so these figures are only rough.", "The remaining notes are on the crystal's structure and ground state.", "The ground state's bands, in r²SCAN, touch or overlap only slightly, and that functional can close a real gap."]}, "run_times": {"this_property": ["r²SCAN single point with band energies (11 atoms, 256 k-points, bands at 60 k-points): 18 s on 4 vCPUs (AMD EPYC).", "r²SCAN single point with band energies, 8 runs (11 atoms, 256 k-points): from 13 s (bands at 106 k-points) to 43 s (bands at 1,872 k-points) on 16 vCPUs (AMD EPYC), summing to 2.8 min.", "BoltzTraP2, band interpolation and Boltzmann transport, 5 runs (11 atoms, 6 bands): from 3 s (273 irreducible k-points) to 30 s (1,872 irreducible k-points) on 4 vCPUs (AMD EPYC), summing to 45 s.", "Together these used 49 vCPU-minutes."]}}